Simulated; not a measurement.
{"formula": "TiV2Sn", "space_group": "P4_2/mmc", "property": "Mössbauer parameters", "of": {"nucleus": "119Sn"}, "method": {"name": "r²SCAN", "program": "dft", "known_error": "In our tests its isomer shifts missed 27 measured ones by 0.12 mm/s on average, and its splittings were typically a quarter off, and too large for tin(II)."}, "notes": ["The parameters are for atoms at rest. Velocities are for the γ ray of 23.87 keV. The splitting has the sign of eQVzz, for the excited level's tabulated quadrupole moment Q of −132 mb (Stone, IAEA, INDC(NDS)-0833, 2021).", "The hyperfine field rests on the calculated magnetic order, leaves out its orbital and dipolar parts, and isn't given as a value. At Sb in Pd₂MnSb it was 15% too large (Phys. Rev. C 13, OSTI 7362589).", "The isomer shift is against CaSnO₃ or SnO₂, from the density at the nucleus by a straight line that is fitted to the measured shifts of 27 sites. How well it ranks similar crystals hasn't been tested.", "Spin–orbit coupling is left out, which can move the gradients at and beside Sn. In our tests it moved some heavy elements' by next to nothing, and Bi's in Bi₂Se₃ by over half.", "The gradients are those of the magnetic state, whose order, uneven filling of the orbitals or slight distortion can give a site a gradient or an asymmetry that the structure's symmetry forbids.", "The remaining notes are on the crystal's structure and ground state.", "r²SCAN can give a metal moments that are too large, or that the real one lacks, and can choose the wrong order.", "r²SCAN's large moments on V made several metals' volumes over 5% too large in our tests."], "caution": "The crystal's structure or ground state is in some doubt; see the notes after the results.", "structure": {"cell": {"a": 5.107, "c": 5.141}, "sites": [["Ti", "2e", 0, 0, 0.25], ["V", "4k", 0.2436, 0.5, 0.5], ["Sn", "2c", 0, 0.5, 0]], "relaxed_in": "r²SCAN", "starting_structure": "a calculated one from the Open Quantum Materials Database"}, "values": {"sites": {"Sn": {"isomer_shift_mm_per_s": 1.46, "quadrupole_splitting_mm_per_s": 0.42, "Vzz_1e21_V_per_m2": -4.97, "asymmetry": 0.43, "Vzz_axis": "at right angles to c", "contact_hyperfine_field_T": null}}}, "ground_state": {"method": "r²SCAN", "program": "dft", "energy_above_hull_meV_per_atom": 118, "magnetic_order": "antiferromagnetic"}, "notes_on_the_results": {"notes": ["At Sn the calculation gives a contact hyperfine field of zero.", "By Löwdin's projections, Sn's valence shell holds 1.36 s and 3.47 p electrons, of which the p orbital along the axis of Vzz holds 1.17 electrons, and the two across it 1.15 each on average. These counts move charge from anions to cations, so they compare only between sites with like neighbours, and to about 0.03 electron. In our tests an imbalance of under 0.2 electron followed the gradient poorly. In a few test crystals an s electron was worth about +3.6 mm/s of shift, and a p electron −0.4.", "The remaining notes are on the crystal's structure and ground state.", "The crystal lies 118 meV per atom above another structure of this formula, one from our own calculations in space group Fm-3m.", "In its magnetic order, a distortion strains the crystal by up to 1.6% and shifts atoms by up to 0.08 Å, which is averaged out in the structure that is given."]}, "run_times": {"this_property": ["r²SCAN single point with electric field gradients, 2 runs (8 atoms, spin-polarised): 2.1 min (1,400 k-points) and 3.2 min (2,816 k-points) on 16 vCPUs (Intel Xeon).", "r²SCAN single point (8 atoms, 640 k-points, spin-polarised): 88 s on 16 vCPUs (Intel Xeon).", "Together these used 1.8 vCPU-hours."]}}